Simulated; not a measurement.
{"material": "Si₀.₂₈₁₂₅Ge₀.₇₁₈₇₅/Si₀.₅Ge₀.₅ on Ge(001)", "family": "junctions of silicon, germanium and tin", "design": {"substrate": "Ge", "face": "001", "first": "Si0.28125Ge0.71875", "second": "Si0.5Ge0.5"}, "junction": "Si₀.₂₈₁₂₅Ge₀.₇₁₈₇₅/Si₀.₅Ge₀.₅ on Ge(001)", "substrate": "Ge", "face": "001", "method": "VASP. Each layer is strained to the substrate's lattice and relaxed in r²SCAN+rVV10. Its band edges are HSE06's, plus the shift that spin–orbit coupling gives the valence edge in r²SCAN. A superlattice of the two, relaxed in r²SCAN, lines them up. An alloy's conduction edge is the centre of its lowest unfolded valley. Its valence edge comes from the centre of its cell's three top levels, split again by the standard three-band formula, with its parents' calculated splitting under this strain and the cell's own strength of spin–orbit coupling.", "check_against_measurements": {"summary": "Against 19 measured junctions on (001), the barrier for holes missed by 0.10 eV on average, which passed narrowly. Most were measured by only one laboratory each, 17 have pure silicon as one side, and only three differ in tin, by up to 10%. The four barriers for electrons all join silicon to alloys with at most 35% germanium, so those in germanium-rich or tin alloys are unchecked, as are junctions of germanium with its tin alloys, the (110) face and the gaps.", "properties": {"barrier for holes": {"bar": "met", "least_change_taken_as_resolved": "0.2 eV"}, "barrier for electrons": {"bar": "missed, with only four measured junctions against the six needed, though those were 0.05 eV off on average", "least_change_taken_as_resolved": "0.2 eV"}}}, "limits": "The atoms are at rest and the interfaces abrupt. Each layer is taken as coherent and uniform, whether or not it could be grown so. This method's gaps are mostly too small, by up to about 0.3 eV in cubic III–V compounds, 0.5 in cubic II–VI ones and 0.9 in ZnO, so it can close a narrow gap that is really open. Against the centre of the top levels in cells of 256 atoms, in r²SCAN without spin–orbit coupling, an alloy's valence edge was mostly within 0.04 eV, but up to 0.12 too low in alloys of very unlike anions, whose highest, partly localised level lay up to 0.18 above it. The small cell also mixes the valleys, so the conduction edge can lie 0.3 eV above the cell's lowest level, and is then uncertain by about 0.1.", "definition": "A barrier is the step in energy that a carrier meets in passing from the first layer into the second, as the mean of the superlattice's two interfaces. For electrons it is the second layer's conduction edge less the first's, and for holes the first layer's valence edge less the second's.", "barriers_eV": {"HSE06": {"electrons": -0.226, "holes": 0.095}, "HSE06 with spin–orbit coupling": {"electrons": -0.226, "holes": 0.119}}, "alignment_as_calculated": "of type II, with electrons in the second layer and holes in the first, whose edges lie 0.55 eV apart, though its smaller barrier is near enough to zero for the method's error to change the type", "first_layer": {"material": "Si0.28125Ge0.71875", "cell": "one special quasirandom structure of 32 atoms", "unstrained_a_by_Vegards_law_A": 5.589, "mean_strain_in_plane_percent": 1.09, "strain_along_growth_axis_percent": -1.0, "mean_tensile_stress_in_plane_GPa": 1.8, "mean_bond_lengths_A": {"Ge–Ge": 2.452, "Si–Ge": 2.412, "Si–Si": 2.377}, "band_gap_eV": {"HSE06": 0.817, "HSE06 with spin–orbit coupling": 0.774}, "HSE06_valleys_above_conduction_edge_eV": {"Δ": [0.22, 0.21, 0.0], "X": [0.35, 0.33, 0.11], "L": [0.2, 0.21, 0.18, 0.19], "Γ": [0.74]}, "splitting_of_top_two_valence_bands_from_its_parents_under_this_strain_eV": 0.111, "small_cells_own_highest_level_above_the_valence_edge_eV": 0.004, "structure_before_relaxing": {"cell_A": [[7.99, 0.0, 0.0], [0.0, 7.99, 0.0], [0.0, 0.0, 11.065]], "symbols": ["Si", "Si", "Si", "Ge", "Ge", "Si", "Ge", "Ge", "Ge", "Ge", "Ge", "Si", "Ge", "Ge", "Ge", "Si", "Ge", "Si", "Ge", "Ge", "Ge", "Ge", "Ge", "Ge", "Si", "Ge", "Ge", "Ge", "Ge", "Ge", "Ge", "Si"], "positions_A": [[0.0, 0.0, 0.692], [1.998, 0.0, 2.075], [1.998, 1.998, 3.458], [0.0, 1.998, 4.841], [0.0, 0.0, 6.224], [1.998, 0.0, 7.607], [1.998, 1.998, 8.99], [0.0, 1.998, 10.373], [0.0, 3.995, 0.692], [1.998, 3.995, 2.075], [1.998, 5.993, 3.458], [0.0, 5.993, 4.841], [0.0, 3.995, 6.224], [1.998, 3.995, 7.607], [1.998, 5.993, 8.99], [0.0, 5.993, 10.373], [3.995, 0.0, 0.692], [5.993, 0.0, 2.075], [5.993, 1.998, 3.458], [3.995, 1.998, 4.841], [3.995, 0.0, 6.224], [5.993, 0.0, 7.607], [5.993, 1.998, 8.99], [3.995, 1.998, 10.373], [3.995, 3.995, 0.692], [5.993, 3.995, 2.075], [5.993, 5.993, 3.458], [3.995, 5.993, 4.841], [3.995, 3.995, 6.224], [5.993, 3.995, 7.607], [5.993, 5.993, 8.99], [3.995, 5.993, 10.373]]}, "structure_after_relaxing": {"cell_A": [[7.99, 0.0, 0.0], [0.0, 7.99, 0.0], [0.0, 0.0, 11.066]], "symbols": ["Si", "Si", "Si", "Ge", "Ge", "Si", "Ge", "Ge", "Ge", "Ge", "Ge", "Si", "Ge", "Ge", "Ge", "Si", "Ge", "Si", "Ge", "Ge", "Ge", "Ge", "Ge", "Ge", "Si", "Ge", "Ge", "Ge", "Ge", "Ge", "Ge", "Si"], "positions_A": [[0.003, -0.022, 0.719], [1.969, 0.013, 2.069], [1.996, 1.97, 3.413], [0.03, 1.988, 4.807], [0.031, -0.029, 6.226], [1.997, -0.013, 7.621], [1.993, 1.968, 8.979], [0.004, 1.96, 10.401], [0.01, 4.018, 0.669], [2.02, 3.979, 2.069], [1.97, 6.019, 3.446], [0.005, 6.0, 4.829], [0.005, 4.022, 6.189], [1.988, 4.009, 7.619], [1.998, 6.024, 9.033], [0.008, 6.029, 10.409], [3.992, -0.027, 0.725], [6.021, -0.011, 2.049], [5.993, 1.967, 3.418], [3.964, 1.979, 4.807], [3.964, -0.002, 6.249], [5.993, -0.009, 7.616], [5.997, 1.994, 9.002], [3.99, 2.014, 10.4], [3.986, 4.022, 0.677], [5.971, 4.008, 2.046], [6.021, 6.026, 3.452], [3.99, 6.009, 4.829], [3.99, 3.995, 6.211], [6.002, 4.005, 7.613], [5.993, 5.997, 9.056], [3.986, 5.98, 10.409]]}}, "second_layer": {"material": "Si0.5Ge0.5", "cell": "one special quasirandom structure of 32 atoms", "unstrained_a_by_Vegards_law_A": 5.541, "mean_strain_in_plane_percent": 1.97, "strain_along_growth_axis_percent": -1.7, "mean_tensile_stress_in_plane_GPa": 3.3, "mean_bond_lengths_A": {"Ge–Ge": 2.46, "Si–Ge": 2.417, "Si–Si": 2.378}, "band_gap_eV": {"HSE06": 0.687, "HSE06 with spin–orbit coupling": 0.668}, "HSE06_valleys_above_conduction_edge_eV": {"Δ": [0.37, 0.37, 0.0], "X": [0.49, 0.49, 0.16], "L": [0.5, 0.5, 0.49, 0.49], "Γ": [1.38]}, "splitting_of_top_two_valence_bands_from_its_parents_under_this_strain_eV": 0.217, "small_cells_own_highest_level_above_the_valence_edge_eV": -0.006, "structure_before_relaxing": {"cell_A": [[7.99, 0.0, 0.0], [0.0, 7.99, 0.0], [0.0, 0.0, 10.881]], "symbols": ["Ge", "Si", "Ge", "Ge", "Ge", "Ge", "Si", "Ge", "Si", "Si", "Si", "Ge", "Si", "Ge", "Ge", "Ge", "Ge", "Si", "Si", "Si", "Ge", "Ge", "Ge", "Si", "Si", "Si", "Ge", "Si", "Si", "Ge", "Si", "Si"], "positions_A": [[0.0, 0.0, 0.68], [1.998, 0.0, 2.04], [1.998, 1.998, 3.4], [0.0, 1.998, 4.76], [0.0, 0.0, 6.121], [1.998, 0.0, 7.481], [1.998, 1.998, 8.841], [0.0, 1.998, 10.201], [0.0, 3.995, 0.68], [1.998, 3.995, 2.04], [1.998, 5.993, 3.4], [0.0, 5.993, 4.76], [0.0, 3.995, 6.121], [1.998, 3.995, 7.481], [1.998, 5.993, 8.841], [0.0, 5.993, 10.201], [3.995, 0.0, 0.68], [5.993, 0.0, 2.04], [5.993, 1.998, 3.4], [3.995, 1.998, 4.76], [3.995, 0.0, 6.121], [5.993, 0.0, 7.481], [5.993, 1.998, 8.841], [3.995, 1.998, 10.201], [3.995, 3.995, 0.68], [5.993, 3.995, 2.04], [5.993, 5.993, 3.4], [3.995, 5.993, 4.76], [3.995, 3.995, 6.121], [5.993, 3.995, 7.481], [5.993, 5.993, 8.841], [3.995, 5.993, 10.201]]}, "structure_after_relaxing": {"cell_A": [[7.99, 0.0, 0.0], [0.0, 7.99, 0.0], [0.0, 0.0, 10.894]], "symbols": ["Ge", "Si", "Ge", "Ge", "Ge", "Ge", "Si", "Ge", "Si", "Si", "Si", "Ge", "Si", "Ge", "Ge", "Ge", "Ge", "Si", "Si", "Si", "Ge", "Ge", "Ge", "Si", "Si", "Si", "Ge", "Si", "Si", "Ge", "Si", "Si"], "positions_A": [[0.0, 0.0, 0.74], [2.014, -0.028, 2.07], [2.028, 2.013, 3.378], [-0.031, 2.029, 4.745], [0.0, -0.0, 6.132], [2.016, 0.031, 7.519], [2.029, 2.015, 8.878], [0.031, 2.028, 10.237], [-0.0, 3.995, 0.733], [2.012, 4.024, 2.015], [2.029, 5.978, 3.378], [0.031, 5.961, 4.745], [0.0, 3.995, 6.128], [2.013, 3.964, 7.46], [2.028, 5.976, 8.878], [-0.031, 5.962, 10.237], [3.995, -0.0, 0.68], [5.976, 0.028, 2.07], [5.962, 2.013, 3.378], [4.023, 2.028, 4.743], [3.995, -0.0, 6.072], [5.975, -0.031, 7.519], [5.962, 2.015, 8.878], [3.966, 2.028, 10.234], [3.995, 3.995, 0.679], [5.978, 3.966, 2.015], [5.962, 5.977, 3.378], [3.967, 5.962, 4.743], [3.995, 3.995, 6.073], [5.977, 4.026, 7.46], [5.962, 5.976, 8.878], [4.024, 5.962, 10.234]]}}, "superlattice_before_relaxing": {"cell_A": [[7.99, 0.0, 0.0], [0.0, 7.99, 0.0], [0.0, 0.0, 32.94]], "symbols": ["Si", "Si", "Si", "Ge", "Ge", "Si", "Ge", "Ge", "Ge", "Ge", "Ge", "Si", "Ge", "Ge", "Ge", "Si", "Ge", "Si", "Ge", "Ge", "Ge", "Ge", "Ge", "Ge", "Si", "Ge", "Ge", "Ge", "Ge", "Ge", "Ge", "Si", "Si", "Si", "Si", "Ge", "Ge", "Ge", "Ge", "Si", "Ge", "Si", "Ge", "Ge", "Si", "Ge", "Ge", "Ge", "Ge", "Si", "Ge", "Ge", "Ge", "Ge", "Si", "Ge", "Si", "Si", "Si", "Ge", "Si", "Ge", "Ge", "Ge", "Ge", "Si", "Si", "Si", "Ge", "Ge", "Ge", "Si", "Si", "Si", "Ge", "Si", "Si", "Ge", "Si", "Si", "Ge", "Si", "Ge", "Ge", "Si", "Si", "Si", "Ge", "Ge", "Si", "Si", "Si", "Si", "Si", "Ge", "Si"], "positions_A": [[0.003, 7.968, 0.719], [1.969, 0.013, 2.069], [1.996, 1.97, 3.413], [0.03, 1.988, 4.807], [0.031, 7.961, 6.226], [1.997, 7.978, 7.621], [1.993, 1.968, 8.979], [0.004, 1.96, 10.401], [0.01, 4.018, 0.669], [2.02, 3.979, 2.069], [1.97, 6.019, 3.446], [0.005, 6.0, 4.829], [0.005, 4.022, 6.189], [1.988, 4.009, 7.619], [1.998, 6.024, 9.033], [0.008, 6.029, 10.409], [3.992, 7.964, 0.725], [6.021, 7.98, 2.049], [5.993, 1.967, 3.418], [3.964, 1.979, 4.807], [3.964, 7.988, 6.249], [5.993, 7.981, 7.616], [5.997, 1.994, 9.002], [3.99, 2.014, 10.4], [3.986, 4.022, 0.677], [5.971, 4.008, 2.046], [6.021, 6.026, 3.452], [3.99, 6.009, 4.829], [3.99, 3.995, 6.211], [6.002, 4.005, 7.613], [5.993, 5.997, 9.056], [3.986, 5.98, 10.409], [0.003, 7.968, 11.785], [1.969, 0.013, 13.135], [1.996, 1.97, 14.48], [0.03, 1.988, 15.873], [0.01, 4.018, 11.735], [2.02, 3.979, 13.135], [1.97, 6.019, 14.512], [0.005, 6.0, 15.895], [3.992, 7.964, 11.791], [6.021, 7.98, 13.115], [5.993, 1.967, 14.484], [3.964, 1.979, 15.873], [3.986, 4.022, 11.743], [5.971, 4.008, 13.112], [6.021, 6.026, 14.518], [3.99, 6.009, 15.895], [0.0, 0.0, 17.339], [2.014, 7.962, 18.669], [2.028, 2.013, 19.977], [7.959, 2.029, 21.344], [0.0, 7.99, 22.731], [2.016, 0.031, 24.118], [2.029, 2.015, 25.477], [0.031, 2.028, 26.836], [0.0, 3.995, 17.332], [2.012, 4.024, 18.615], [2.029, 5.978, 19.977], [0.031, 5.961, 21.344], [0.0, 3.995, 22.727], [2.013, 3.964, 24.059], [2.028, 5.976, 25.477], [7.959, 5.962, 26.836], [3.995, 7.99, 17.279], [5.976, 0.028, 18.669], [5.962, 2.013, 19.977], [4.023, 2.028, 21.342], [3.995, 0.0, 22.671], [5.975, 7.96, 24.118], [5.962, 2.015, 25.477], [3.966, 2.028, 26.833], [3.995, 3.995, 17.278], [5.978, 3.966, 18.615], [5.962, 5.977, 19.977], [3.967, 5.962, 21.342], [3.995, 3.995, 22.672], [5.977, 4.026, 24.059], [5.962, 5.976, 25.477], [4.024, 5.962, 26.833], [0.0, 0.0, 28.233], [2.014, 7.962, 29.563], [2.028, 2.013, 30.871], [7.959, 2.029, 32.238], [0.0, 3.995, 28.226], [2.012, 4.024, 29.509], [2.029, 5.978, 30.871], [0.031, 5.961, 32.238], [3.995, 7.99, 28.173], [5.976, 0.028, 29.563], [5.962, 2.013, 30.871], [4.023, 2.028, 32.236], [3.995, 3.995, 28.172], [5.978, 3.966, 29.509], [5.962, 5.977, 30.871], [3.967, 5.962, 32.236]]}, "superlattice_after_relaxing": {"cell_A": [[7.99, 0.0, 0.0], [0.0, 7.99, 0.0], [0.0, 0.0, 32.94]], "symbols": ["Si", "Si", "Si", "Ge", "Ge", "Si", "Ge", "Ge", "Ge", "Ge", "Ge", "Si", "Ge", "Ge", "Ge", "Si", "Ge", "Si", "Ge", "Ge", "Ge", "Ge", "Ge", "Ge", "Si", "Ge", "Ge", "Ge", "Ge", "Ge", "Ge", "Si", "Si", "Si", "Si", "Ge", "Ge", "Ge", "Ge", "Si", "Ge", "Si", "Ge", "Ge", "Si", "Ge", "Ge", "Ge", "Ge", "Si", "Ge", "Ge", "Ge", "Ge", "Si", "Ge", "Si", "Si", "Si", "Ge", "Si", "Ge", "Ge", "Ge", "Ge", "Si", "Si", "Si", "Ge", "Ge", "Ge", "Si", "Si", "Si", "Ge", "Si", "Si", "Ge", "Si", "Si", "Ge", "Si", "Ge", "Ge", "Si", "Si", "Si", "Ge", "Ge", "Si", "Si", "Si", "Si", "Si", "Ge", "Si"], "positions_A": [[0.004, 7.997, 0.704], [1.974, 0.029, 2.044], [2.002, 1.968, 3.41], [0.029, 1.986, 4.797], [0.032, 7.958, 6.217], [1.996, 7.976, 7.621], [1.992, 1.964, 8.983], [0.005, 1.957, 10.413], [0.003, 3.989, 0.671], [2.027, 3.963, 2.049], [1.973, 6.021, 3.413], [0.008, 6.002, 4.808], [0.005, 4.025, 6.179], [1.987, 4.01, 7.621], [1.997, 6.027, 9.04], [0.009, 6.032, 10.419], [3.991, 7.99, 0.677], [6.015, 7.983, 2.022], [5.988, 1.962, 3.407], [3.965, 1.976, 4.807], [3.962, 7.985, 6.248], [5.994, 7.978, 7.615], [5.998, 1.992, 9.007], [3.989, 2.01, 10.411], [3.992, 3.995, 0.644], [5.963, 4.005, 2.037], [6.016, 6.029, 3.434], [3.986, 6.01, 4.817], [3.99, 3.996, 6.208], [6.003, 4.007, 7.614], [5.993, 5.999, 9.064], [3.986, 5.983, 10.42], [0.004, 7.966, 11.805], [1.966, 0.009, 13.164], [1.994, 1.976, 14.494], [0.033, 2.021, 15.897], [0.012, 4.02, 11.742], [2.02, 3.983, 13.149], [1.968, 6.014, 14.55], [-0.005, 5.971, 15.935], [3.991, 7.961, 11.815], [6.024, 7.979, 13.141], [5.996, 1.979, 14.498], [3.962, 2.008, 15.885], [3.984, 4.024, 11.75], [5.971, 4.009, 13.113], [6.023, 6.013, 14.535], [4.002, 5.983, 15.926], [0.004, -0.02, 17.3], [1.999, 7.966, 18.669], [2.017, 2.018, 19.97], [7.957, 2.033, 21.345], [-0.001, 7.99, 22.729], [2.018, 0.032, 24.116], [2.03, 2.018, 25.478], [0.032, 2.031, 26.842], [0.004, 4.014, 17.275], [2.003, 4.022, 18.594], [2.023, 5.974, 19.964], [0.031, 5.958, 21.34], [-0.001, 3.996, 22.726], [2.015, 3.963, 24.054], [2.029, 5.973, 25.477], [7.958, 5.959, 26.842], [3.991, 7.999, 17.318], [5.992, 0.027, 18.66], [5.974, 2.017, 19.958], [4.027, 2.03, 21.32], [3.997, 0.001, 22.659], [5.973, 7.959, 24.118], [5.962, 2.018, 25.479], [3.967, 2.034, 26.838], [3.991, 3.987, 17.271], [5.988, 3.968, 18.584], [5.968, 5.973, 19.962], [3.967, 5.96, 21.324], [3.996, 3.994, 22.66], [5.976, 4.027, 24.055], [5.96, 5.973, 25.478], [4.024, 5.956, 26.837], [-0.0, -0.0, 28.237], [2.024, 7.96, 29.556], [2.034, 1.999, 30.875], [7.964, 1.965, 32.235], [-0.0, 3.995, 28.241], [2.009, 4.027, 29.53], [2.032, 5.992, 30.884], [0.031, 6.025, 32.247], [3.996, 7.99, 28.163], [5.967, 0.028, 29.559], [5.956, 1.998, 30.884], [4.019, 2.02, 32.258], [3.996, 3.996, 28.191], [5.981, 3.966, 29.533], [5.959, 5.992, 30.884], [3.967, 5.971, 32.259]]}, "run_times": ["r²SCAN+rVV10 relaxation of a strained layer in VASP, 2 runs (32 atoms): 1,088 to 1,591 s each on 16 vCPUs (AMD EPYC).", "r²SCAN and HSE06 levels of a strained layer in VASP, 2 runs (32 atoms): 1,509 to 1,991 s each on 16 vCPUs (AMD EPYC).", "r²SCAN levels of a strained layer, without and with spin–orbit coupling, in VASP, 2 runs (32 atoms): 474 to 565 s each on 16 vCPUs (AMD EPYC).", "r²SCAN relaxation of the superlattice in VASP (96 atoms): 800 s on 60 vCPUs (AMD EPYC)."]}